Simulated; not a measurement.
{"material": "amorphous Al₀.₅Ga₀.₅O₁.₀₉N₀.₂₇ on 4H-SiC", "family": "amorphous insulators on GaN and silicon carbide", "design": {"channel": "4H-SiC", "host": "Al", "guest": "Ga", "share": 0.5, "nitrogen": 0.2}, "what": "one periodic stack of amorphous Al₀.₅Ga₀.₅O₁.₀₉N₀.₂₇ and 4H-SiC(0001), with two interfaces", "formula": "Al25Ga25C120H24N16O63Si120", "method": "Quenched from the melt with the learned potential PET-MAD, and partly relaxed in r²SCAN with the channel's inner planes held. The barriers use this stack's line-up, HSE06 edges for the channel, and dielectric-dependent PBE0 edges for the vibrating glass. The channel is two mirrored halves, whose backs are capped with hydrogen and face each other across a gap.", "check_against_measurements": {"summary": "Barriers for holes were compared with 18 photoemission values from three groups, mostly of simple oxides on GaN. A change of insulator within one group's values was 0.63 eV off, against 1.03 eV for predicting no change, but among the metal oxides alone it was hardly better than predicting no change. Barriers for electrons failed the same check (1.6 eV off, no better than no change), and oxynitrides, the interface's own dipole and the other properties are unchecked.", "properties": {"barrier for holes": {"bar": "missed, with an error in a change of 0.63 eV, where 0.5 was allowed and predicting no change gives 1.03", "least_change_taken_as_resolved": "0.65 eV"}}, "failed": {"barrier for electrons": "an error in a change of 1.63 eV, against a bar of 0.50 and 1.60 for predicting no change"}}, "known_limit": "Against 12 measured cases on GaN and SiC, ten of this method's conduction edges were within about 0.8 eV, as often high as low. MgO's was about 3 eV too low, and that of an oxide of Al and Ti 1.5 eV too high. So a change in the barrier for electrons between insulators was no better than predicting none.", "caveats": ["By our own rule, a cell is partly crystallised if its cations' strongest Bragg peak is over half a perfect crystal's. Glassy ones have 0.15 to 0.4 of it, and some lie between.", "The hybrid's gaps of these glasses can miss those of real films by about 2 eV either way. Silica's is 9.9 eV against a measured 8.9 (Afanas'ev and Stesmans, 2000), and MgO's barriers on GaN are 2.3 eV for holes and 0.1 for electrons, against a measured 1.2 and 2.8 (Supardan and colleagues, 2019)."], "against_photoemission": "This very pair wasn't compared. In the check's Al₂O₃ on 4H-SiC, the insulator's conduction edge over the channel's valence edge is 0.82 eV below one group's measured value, and the barrier for holes is 0.71 eV above one group's measured value. In the check's Al₂Hf₂O₇ on 4H-SiC, the insulator's conduction edge over the channel's valence edge is 0.24 eV below one group's measured value, and the barrier for holes is 1.01 eV above one group's measured value. Nitrogen moves the valence edge, and this design may miss by another amount.", "quench_ps": 13.8, "partly_crystallised": false, "strongest_bragg_peak_of_the_cations": 0.248, "barriers_ev": {"electrons": -0.507, "holes": 2.232}, "r2scan_gap_at_one_k_point_ev": 2.071, "largest_force_left_ev_angstrom": 0.057, "structure_from_learned_potential": {"lattice_angstrom": [[9.228, 5.328, 0.0], [-9.228, 5.328, 0.0], [0.0, 0.0, 45.156]], "sites_fractional": [["Si", 0.0001, 0.5046, 0.6071], ["Si", 0.1599, 0.8374, 0.6087], ["Si", 0.9975, 0.0043, 0.6057], ["Si", 0.1661, 0.3393, 0.6063], ["Si", 0.3351, 0.6756, 0.6055], ["Si", 0.3269, 0.1691, 0.6074], ["Si", 0.4993, 0.5073, 0.6079], ["Si", 0.665, 0.8422, 0.6077], ["Si", 0.4977, 0.0067, 0.6071], ["Si", 0.6661, 0.339, 0.6085], ["Si", 0.8328, 0.6725, 0.6071], ["Si", 0.8336, 0.1737, 0.6072], ["C", 0.1664, 0.673, 0.5937], ["C", 0.3289, 0.0036, 0.5938], ["C", 0.164, 0.1707, 0.5928], ["C", 0.3338, 0.5064, 0.5927], ["C", 0.5001, 0.8406, 0.5922], ["C", 0.4974, 0.3372, 0.5944], ["C", 0.6656, 0.6725, 0.5938], ["C", 0.832, 0.0059, 0.5932], ["C", 0.6665, 0.1726, 0.5935], ["C", 0.8324, 0.505, 0.5934], ["C", 0.997, 0.8374, 0.5923], ["C", 0.9996, 0.3375, 0.5926], ["Si", 0.1665, 0.668, 0.5515], ["Si", 0.3323, 0.0005, 0.5517], ["Si", 0.1663, 0.1672, 0.551], ["Si", 0.3337, 0.5011, 0.5511], ["Si", 0.5002, 0.8345, 0.551], ["Si", 0.4998, 0.334, 0.5519], ["Si", 0.6663, 0.6675, 0.5516], ["Si", 0.8328, 0.0009, 0.5512], ["Si", 0.6668, 0.1679, 0.5516], ["Si", 0.8329, 0.5007, 0.5516], ["Si", 0.9995, 0.8337, 0.551], ["Si", 0.9997, 0.3338, 0.5511], ["C", 0.1667, 0.5, 0.5373], ["C", 0.3333, 0.8333, 0.5373], ["C", 0.1667, 1.0, 0.5373], ["C", 0.3333, 0.3333, 0.5373], ["C", 0.5, 0.6667, 0.5373], ["C", 0.5, 0.1667, 0.5373], ["C", 0.6667, 0.5, 0.5373], ["C", 0.8333, 0.8333, 0.5373], ["C", 0.6667, 1.0, 0.5373], ["C", 0.8333, 0.3333, 0.5373], ["C", 0.0, 0.6667, 0.5373], ["C", 0.0, 0.1667, 0.5373], ["Si", 0.1667, 0.5, 0.4954], ["Si", 0.3333, 0.8333, 0.4954], ["Si", 0.1667, 1.0, 0.4954], ["Si", 0.3333, 0.3333, 0.4954], ["Si", 0.5, 0.6667, 0.4954], ["Si", 0.5, 0.1667, 0.4954], ["Si", 0.6667, 0.5, 0.4954], ["Si", 0.8333, 0.8333, 0.4954], ["Si", 0.6667, 1.0, 0.4954], ["Si", 0.8333, 0.3333, 0.4954], ["Si", 0.0, 0.6667, 0.4954], ["Si", 0.0, 0.1667, 0.4954], ["C", 0.1667, 0.6667, 0.4814], ["C", 0.3333, 0.0, 0.4814], ["C", 0.1667, 0.1667, 0.4814], ["C", 0.3333, 0.5, 0.4814], ["C", 0.5, 0.8333, 0.4814], ["C", 0.5, 0.3333, 0.4814], ["C", 0.6667, 0.6667, 0.4814], ["C", 0.8333, 0.0, 0.4814], ["C", 0.6667, 0.1667, 0.4814], ["C", 0.8333, 0.5, 0.4814], ["C", 0.0, 0.8333, 0.4814], ["C", 0.0, 0.3333, 0.4814], ["Si", 0.1667, 0.6667, 0.4396], ["Si", 0.3333, 0.0, 0.4396], ["Si", 0.1667, 0.1667, 0.4396], ["Si", 0.3333, 0.5, 0.4396], ["Si", 0.5, 0.8333, 0.4396], ["Si", 0.5, 0.3333, 0.4396], ["Si", 0.6667, 0.6667, 0.4396], ["Si", 0.8333, 0.0, 0.4396], ["Si", 0.6667, 0.1667, 0.4396], ["Si", 0.8333, 0.5, 0.4396], ["Si", 0.0, 0.8333, 0.4396], ["Si", 0.0, 0.3333, 0.4396], ["C", 1.0, 0.5, 0.4258], ["C", 0.1667, 0.8333, 0.4258], ["C", 0.0, 0.0, 0.4258], ["C", 0.1667, 0.3333, 0.4258], ["C", 0.3333, 0.6667, 0.4258], ["C", 0.3333, 0.1667, 0.4258], ["C", 0.5, 0.5, 0.4258], ["C", 0.6667, 0.8333, 0.4258], ["C", 0.5, 1.0, 0.4258], ["C", 0.6667, 0.3333, 0.4258], ["C", 0.8333, 0.6667, 0.4258], ["C", 0.8333, 0.1667, 0.4258], ["Si", 1.0, 0.5, 0.3838], ["Si", 0.1667, 0.8333, 0.3838], ["Si", 0.0, 0.0, 0.3838], ["Si", 0.1667, 0.3333, 0.3838], ["Si", 0.3333, 0.6667, 0.3838], ["Si", 0.3333, 0.1667, 0.3838], ["Si", 0.5, 0.5, 0.3838], ["Si", 0.6667, 0.8333, 0.3838], ["Si", 0.5, 1.0, 0.3838], ["Si", 0.6667, 0.3333, 0.3838], ["Si", 0.8333, 0.6667, 0.3838], ["Si", 0.8333, 0.1667, 0.3838], ["C", 0.1667, 0.6667, 0.3699], ["C", 0.3333, 0.0, 0.3699], ["C", 0.1667, 0.1667, 0.3699], ["C", 0.3333, 0.5, 0.3699], ["C", 0.5, 0.8333, 0.3699], ["C", 0.5, 0.3333, 0.3699], ["C", 0.6667, 0.6667, 0.3699], ["C", 0.8333, 0.0, 0.3699], ["C", 0.6667, 0.1667, 0.3699], ["C", 0.8333, 0.5, 0.3699], ["C", 0.0, 0.8333, 0.3699], ["C", 0.0, 0.3333, 0.3699], ["H", 0.1667, 0.6667, 0.3462], ["H", 0.3333, 0.0, 0.3462], ["H", 0.1667, 0.1667, 0.3462], ["H", 0.3333, 0.5, 0.3462], ["H", 0.5, 0.8333, 0.3462], ["H", 0.5, 0.3333, 0.3462], ["H", 0.6667, 0.6667, 0.3462], ["H", 0.8333, 0.0, 0.3462], ["H", 0.6667, 0.1667, 0.3462], ["H", 0.8333, 0.5, 0.3462], ["H", 0.0, 0.8333, 0.3462], ["H", 0.0, 0.3333, 0.3462], ["Si", 0.0048, 0.5022, 0.0014], ["Si", 0.166, 0.8331, 1.0], ["Si", 0.9979, 0.9958, 0.9988], ["Si", 0.1678, 0.3318, 0.9978], ["Si", 0.335, 0.6657, 1.0], ["Si", 0.3344, 0.1682, 0.9994], ["Si", 0.502, 0.4997, 0.0008], ["Si", 0.6687, 0.8311, 0.9988], ["Si", 0.4996, 0.0005, 0.9981], ["Si", 0.6689, 0.3344, 0.0024], ["Si", 0.8353, 0.663, 0.0019], ["Si", 0.833, 0.1687, 0.9998], ["C", 0.1697, 0.6685, 0.0142], ["C", 0.333, 0.0002, 0.013], ["C", 0.1655, 0.1646, 0.0127], ["C", 0.334, 0.4981, 0.0136], ["C", 0.5032, 0.8342, 0.0128], ["C", 0.5004, 0.3331, 0.0145], ["C", 0.669, 0.6664, 0.014], ["C", 0.833, 0.9997, 0.0131], ["C", 0.6658, 0.1656, 0.014], ["C", 0.8376, 0.4999, 0.0155], ["C", 0.0001, 0.832, 0.0141], ["C", 0.0024, 0.334, 0.0132], ["Si", 0.1674, 0.6672, 0.0559], ["Si", 0.3333, 0.0001, 0.0552], ["Si", 0.1663, 0.1663, 0.055], ["Si", 0.3331, 0.4993, 0.0555], ["Si", 0.501, 0.8339, 0.0551], ["Si", 0.4994, 0.333, 0.0561], ["Si", 0.6669, 0.667, 0.0559], ["Si", 0.833, 0.9998, 0.0552], ["Si", 0.6662, 0.1657, 0.0557], ["Si", 0.8343, 0.5001, 0.0567], ["Si", 0.0003, 0.8336, 0.0559], ["Si", 0.0007, 0.3333, 0.0554], ["C", 0.1667, 0.5, 0.0696], ["C", 0.3333, 0.8333, 0.0696], ["C", 0.1667, 1.0, 0.0696], ["C", 0.3333, 0.3333, 0.0696], ["C", 0.5, 0.6667, 0.0696], ["C", 0.5, 0.1667, 0.0696], ["C", 0.6667, 0.5, 0.0696], ["C", 0.8333, 0.8333, 0.0696], ["C", 0.6667, 1.0, 0.0696], ["C", 0.8333, 0.3333, 0.0696], ["C", 0.0, 0.6667, 0.0696], ["C", 0.0, 0.1667, 0.0696], ["Si", 0.1667, 0.5, 0.1115], ["Si", 0.3333, 0.8333, 0.1115], ["Si", 0.1667, 1.0, 0.1115], ["Si", 0.3333, 0.3333, 0.1115], ["Si", 0.5, 0.6667, 0.1115], ["Si", 0.5, 0.1667, 0.1115], ["Si", 0.6667, 0.5, 0.1115], ["Si", 0.8333, 0.8333, 0.1115], ["Si", 0.6667, 1.0, 0.1115], ["Si", 0.8333, 0.3333, 0.1115], ["Si", 0.0, 0.6667, 0.1115], ["Si", 0.0, 0.1667, 0.1115], ["C", 0.1667, 0.6667, 0.1255], ["C", 0.3333, 0.0, 0.1255], ["C", 0.1667, 0.1667, 0.1255], ["C", 0.3333, 0.5, 0.1255], ["C", 0.5, 0.8333, 0.1255], ["C", 0.5, 0.3333, 0.1255], ["C", 0.6667, 0.6667, 0.1255], ["C", 0.8333, 0.0, 0.1255], ["C", 0.6667, 0.1667, 0.1255], ["C", 0.8333, 0.5, 0.1255], ["C", 0.0, 0.8333, 0.1255], ["C", 0.0, 0.3333, 0.1255], ["Si", 0.1667, 0.6667, 0.1673], ["Si", 0.3333, 0.0, 0.1673], ["Si", 0.1667, 0.1667, 0.1673], ["Si", 0.3333, 0.5, 0.1673], ["Si", 0.5, 0.8333, 0.1673], ["Si", 0.5, 0.3333, 0.1673], ["Si", 0.6667, 0.6667, 0.1673], ["Si", 0.8333, 0.0, 0.1673], ["Si", 0.6667, 0.1667, 0.1673], ["Si", 0.8333, 0.5, 0.1673], ["Si", 0.0, 0.8333, 0.1673], ["Si", 0.0, 0.3333, 0.1673], ["C", 1.0, 0.5, 0.1811], ["C", 0.1667, 0.8333, 0.1811], ["C", 0.0, 0.0, 0.1811], ["C", 0.1667, 0.3333, 0.1811], ["C", 0.3333, 0.6667, 0.1811], ["C", 0.3333, 0.1667, 0.1811], ["C", 0.5, 0.5, 0.1811], ["C", 0.6667, 0.8333, 0.1811], ["C", 0.5, 1.0, 0.1811], ["C", 0.6667, 0.3333, 0.1811], ["C", 0.8333, 0.6667, 0.1811], ["C", 0.8333, 0.1667, 0.1811], ["Si", 1.0, 0.5, 0.223], ["Si", 0.1667, 0.8333, 0.223], ["Si", 0.0, 0.0, 0.223], ["Si", 0.1667, 0.3333, 0.223], ["Si", 0.3333, 0.6667, 0.223], ["Si", 0.3333, 0.1667, 0.223], ["Si", 0.5, 0.5, 0.223], ["Si", 0.6667, 0.8333, 0.223], ["Si", 0.5, 1.0, 0.223], ["Si", 0.6667, 0.3333, 0.223], ["Si", 0.8333, 0.6667, 0.223], ["Si", 0.8333, 0.1667, 0.223], ["C", 0.1667, 0.6667, 0.237], ["C", 0.3333, 0.0, 0.237], ["C", 0.1667, 0.1667, 0.237], ["C", 0.3333, 0.5, 0.237], ["C", 0.5, 0.8333, 0.237], ["C", 0.5, 0.3333, 0.237], ["C", 0.6667, 0.6667, 0.237], ["C", 0.8333, 0.0, 0.237], ["C", 0.6667, 0.1667, 0.237], ["C", 0.8333, 0.5, 0.237], ["C", 0.0, 0.8333, 0.237], ["C", 0.0, 0.3333, 0.237], ["H", 0.1667, 0.6667, 0.2607], ["H", 0.3333, 0.0, 0.2607], ["H", 0.1667, 0.1667, 0.2607], ["H", 0.3333, 0.5, 0.2607], ["H", 0.5, 0.8333, 0.2607], ["H", 0.5, 0.3333, 0.2607], ["H", 0.6667, 0.6667, 0.2607], ["H", 0.8333, 0.0, 0.2607], ["H", 0.6667, 0.1667, 0.2607], ["H", 0.8333, 0.5, 0.2607], ["H", 0.0, 0.8333, 0.2607], ["H", 0.0, 0.3333, 0.2607], ["Al", 0.1944, 0.3196, 0.9243], ["Al", 0.9237, 0.2924, 0.7688], ["N", 0.7911, 0.2613, 0.8755], ["O", 0.6392, 0.3997, 0.7471], ["O", 0.2662, 0.9727, 0.9141], ["N", 0.9074, 0.3928, 0.7017], ["O", 0.1547, 0.6844, 0.8021], ["O", 0.7702, 0.6129, 0.7979], ["O", 0.1965, 0.6815, 0.9039], ["O", 0.8132, 0.9107, 0.8046], ["Al", 0.332, 0.3861, 0.8267], ["Ga", 0.4611, 0.0767, 0.9291], ["O", 0.8727, 0.6598, 0.854], ["Ga", 0.1849, 0.6825, 0.9453], ["Ga", 0.797, 0.3901, 0.7339], ["O", 0.0469, 0.9233, 0.8061], ["Ga", 0.3014, 0.8635, 0.8846], ["N", 0.3293, 0.6614, 0.9624], ["N", 0.4957, 0.5129, 0.6475], ["O", 0.4523, 0.6558, 0.9032], ["O", 0.609, 0.9013, 0.7467], ["Al", 0.9938, 0.8516, 0.6636], ["O", 0.8714, 0.4871, 0.9107], ["O", 0.6842, 0.6393, 0.9103], ["O", 0.0861, 0.331, 0.7503], ["O", 0.3508, 0.6272, 0.7555], ["O", 0.0399, 0.1777, 0.6899], ["Ga", 0.8385, 0.3613, 0.6632], ["O", 0.3215, 0.1783, 0.6443], ["O", 0.6083, 0.4448, 0.8656], ["N", 0.3919, 0.297, 0.697], ["Al", 0.5935, 0.5043, 0.7742], ["O", 0.763, 0.2044, 0.7484], ["O", 0.4856, 0.0865, 0.7316], ["Ga", 0.9873, 0.0699, 0.8202], ["O", 0.0034, 0.1837, 0.8544], ["O", 0.6811, 0.3557, 0.9667], ["Al", 0.8152, 0.7471, 0.881], ["O", 0.1823, 0.3536, 0.6422], ["N", 0.6619, 0.8545, 0.6462], ["O", 0.5017, 0.9783, 0.8968], ["O", 0.1314, 0.8364, 0.6439], ["Ga", 0.8307, 0.0178, 0.9463], ["O", 0.5106, 0.4609, 0.8122], ["O", 0.1131, 0.9607, 0.6946], ["O", 0.6441, 0.6907, 0.765], ["O", 0.3512, 0.6805, 0.6429], ["Ga", 0.3346, 0.8494, 0.8173], ["N", 0.6768, 0.8185, 0.959], ["O", 0.6414, 0.6903, 0.856], ["Al", 0.6344, 0.0537, 0.7268], ["O", 0.3804, 0.3937, 0.9157], ["O", 0.4898, 0.9951, 0.6427], ["O", 0.1668, 0.3272, 0.962], ["Al", 0.1844, 0.5706, 0.8266], ["O", 0.3528, 0.9896, 0.7907], ["Ga", 0.111, 0.9739, 0.9324], ["Ga", 0.7281, 0.8512, 0.72], ["N", 0.2309, 0.0653, 0.7496], ["Ga", 0.8984, 0.2736, 0.841], ["Al", 0.6852, 0.5665, 0.8336], ["Al", 0.0509, 0.9334, 0.7325], ["O", 0.5103, 0.5034, 0.9641], ["O", 0.3468, 0.1844, 0.963], ["Al", 0.5213, 0.7545, 0.7699], ["O", 0.9975, 0.4976, 0.6425], ["O", 0.1252, 0.4167, 0.9034], ["O", 0.4399, 0.8411, 0.6973], ["Al", 0.2603, 0.4399, 0.7663], ["Ga", 0.0605, 0.3497, 0.7063], ["N", 0.5497, 0.2653, 0.9174], ["Ga", 0.6686, 0.6925, 0.6641], ["Ga", 0.2272, 0.069, 0.7911], ["O", 0.0386, 0.471, 0.8512], ["N", 0.2623, 0.5055, 0.6986], ["O", 0.8892, 0.9253, 0.7457], ["Ga", 0.0344, 0.829, 0.8414], ["O", 0.11, 0.1384, 0.9111], ["N", 0.3317, 0.7114, 0.852], ["Al", 0.329, 0.9602, 0.7502], ["Al", 0.3163, 0.511, 0.6588], ["O", 0.7325, 0.017, 0.6994], ["O", 0.1537, 0.8232, 0.9633], ["Ga", 0.4232, 0.4801, 0.7149], ["Al", 0.0671, 0.6652, 0.7664], ["Al", 0.4724, 0.3423, 0.9418], ["O", 0.3469, 0.4654, 0.862], ["N", 0.6668, 0.3419, 0.6466], ["Al", 0.8007, 0.7552, 0.9408], ["O", 0.9383, 0.8274, 0.9126], ["N", 0.8772, 0.1898, 0.8039], ["Al", 0.5102, 0.5261, 0.8874], ["O", 0.982, 0.764, 0.756], ["O", 0.8327, 0.642, 0.9644], ["Ga", 0.8525, 0.0348, 0.6675], ["O", 0.8306, 0.1698, 0.9635], ["O", 0.2358, 0.4603, 0.8058], ["N", 0.51, 0.8399, 0.8044], ["O", 0.8417, 0.8421, 0.6867], ["Al", 0.4947, 0.8556, 0.6608], ["O", 0.0038, 0.5179, 0.964], ["O", 0.8102, 0.0278, 0.9048], ["O", 0.6694, 0.9756, 0.8502], ["Ga", 0.6779, 0.3484, 0.8879], ["Al", 0.683, 0.0609, 0.8839], ["Ga", 0.5018, 0.3365, 0.6615], ["Al", 0.9718, 0.427, 0.8898], ["Ga", 0.7031, 0.0024, 0.8066], ["O", 0.9955, 0.0039, 0.6428], ["Al", 0.9738, 0.0697, 0.8847], ["O", 0.8412, 0.1816, 0.6441], ["O", 0.8355, 0.6923, 0.6439], ["Ga", 0.201, 0.1568, 0.6798], ["Ga", 0.4213, 0.2417, 0.7357], ["Ga", 0.3107, 0.6862, 0.7175], ["Ga", 0.5338, 0.7763, 0.8438], ["Al", 0.8355, 0.4845, 0.9483], ["O", 0.2283, 0.8954, 0.8491], ["O", 0.9478, 0.4747, 0.7651], ["N", 0.9746, 0.9696, 0.9611], ["O", 0.9453, 0.9238, 0.8618], ["Al", 0.8413, 0.7921, 0.778], ["O", 0.2131, 0.1989, 0.8159], ["O", 0.5878, 0.658, 0.704], ["N", 0.4038, 0.4024, 0.7551], ["Al", 0.2817, 0.5783, 0.8849], ["O", 0.4963, 0.0015, 0.9624], ["O", 0.2232, 0.7707, 0.7417], ["Ga", 0.4895, 0.6782, 0.9432]]}, "structure_after_r2scan": {"lattice_angstrom": [[9.228, 5.328, 0.0], [-9.228, 5.328, 0.0], [0.0, 0.0, 45.156]], "sites_fractional": [["Si", 0.9991, 0.5014, 0.6071], ["Si", 0.1597, 0.8342, 0.6084], ["Si", 0.9974, 0.0013, 0.6056], ["Si", 0.165, 0.3363, 0.6061], ["Si", 0.3337, 0.6715, 0.6053], ["Si", 0.3265, 0.1658, 0.6071], ["Si", 0.4986, 0.5032, 0.6077], ["Si", 0.6647, 0.8386, 0.6075], ["Si", 0.4968, 0.0028, 0.6071], ["Si", 0.666, 0.3355, 0.6085], ["Si", 0.8326, 0.6692, 0.6066], ["Si", 0.8333, 0.1705, 0.6069], ["C", 0.1657, 0.6698, 0.5938], ["C", 0.329, 0.0009, 0.5938], ["C", 0.1635, 0.1681, 0.5928], ["C", 0.3332, 0.5033, 0.5926], ["C", 0.4992, 0.837, 0.5924], ["C", 0.4971, 0.3341, 0.5943], ["C", 0.6649, 0.6694, 0.5937], ["C", 0.8317, 0.0029, 0.5932], ["C", 0.6658, 0.1692, 0.5936], ["C", 0.832, 0.5022, 0.5933], ["C", 0.9969, 0.835, 0.5922], ["C", 0.9989, 0.335, 0.5925], ["Si", 0.1664, 0.6674, 0.5515], ["Si", 0.3323, 0.9999, 0.5517], ["Si", 0.166, 0.1666, 0.551], ["Si", 0.3336, 0.5006, 0.551], ["Si", 0.5001, 0.834, 0.551], ["Si", 0.4998, 0.3334, 0.5518], ["Si", 0.6661, 0.667, 0.5515], ["Si", 0.8328, 0.0004, 0.5512], ["Si", 0.6667, 0.1673, 0.5516], ["Si", 0.8329, 0.5001, 0.5515], ["Si", 0.9995, 0.8334, 0.5509], ["Si", 0.9996, 0.3334, 0.5511], ["C", 0.1667, 0.5, 0.5373], ["C", 0.3333, 0.8333, 0.5373], ["C", 0.1667, 1.0, 0.5373], ["C", 0.3333, 0.3333, 0.5373], ["C", 0.5, 0.6667, 0.5373], ["C", 0.5, 0.1667, 0.5373], ["C", 0.6667, 0.5, 0.5373], ["C", 0.8333, 0.8333, 0.5373], ["C", 0.6667, 1.0, 0.5373], ["C", 0.8333, 0.3333, 0.5373], ["C", 0.0, 0.6667, 0.5373], ["C", 0.0, 0.1667, 0.5373], ["Si", 0.1667, 0.5, 0.4954], ["Si", 0.3333, 0.8333, 0.4954], ["Si", 0.1667, 1.0, 0.4954], ["Si", 0.3333, 0.3333, 0.4954], ["Si", 0.5, 0.6667, 0.4954], ["Si", 0.5, 0.1667, 0.4954], ["Si", 0.6667, 0.5, 0.4954], ["Si", 0.8333, 0.8333, 0.4954], ["Si", 0.6667, 1.0, 0.4954], ["Si", 0.8333, 0.3333, 0.4954], ["Si", 0.0, 0.6667, 0.4954], ["Si", 0.0, 0.1667, 0.4954], ["C", 0.1667, 0.6667, 0.4814], ["C", 0.3333, 0.0, 0.4814], ["C", 0.1667, 0.1667, 0.4814], ["C", 0.3333, 0.5, 0.4814], ["C", 0.5, 0.8333, 0.4814], ["C", 0.5, 0.3333, 0.4814], ["C", 0.6667, 0.6667, 0.4814], ["C", 0.8333, 0.0, 0.4814], ["C", 0.6667, 0.1667, 0.4814], ["C", 0.8333, 0.5, 0.4814], ["C", 0.0, 0.8333, 0.4814], ["C", 0.0, 0.3333, 0.4814], ["Si", 0.1667, 0.6667, 0.4396], ["Si", 0.3333, 0.0, 0.4396], ["Si", 0.1667, 0.1667, 0.4396], ["Si", 0.3333, 0.5, 0.4396], ["Si", 0.5, 0.8333, 0.4396], ["Si", 0.5, 0.3333, 0.4396], ["Si", 0.6667, 0.6667, 0.4396], ["Si", 0.8333, 0.0, 0.4396], ["Si", 0.6667, 0.1667, 0.4396], ["Si", 0.8333, 0.5, 0.4396], ["Si", 0.0, 0.8333, 0.4396], ["Si", 0.0, 0.3333, 0.4396], ["C", 1.0, 0.5, 0.4258], ["C", 0.1667, 0.8333, 0.4258], ["C", 0.0, 0.0, 0.4258], ["C", 0.1667, 0.3333, 0.4258], ["C", 0.3333, 0.6667, 0.4258], ["C", 0.3333, 0.1667, 0.4258], ["C", 0.5, 0.5, 0.4258], ["C", 0.6667, 0.8333, 0.4258], ["C", 0.5, 1.0, 0.4258], ["C", 0.6667, 0.3333, 0.4258], ["C", 0.8333, 0.6667, 0.4258], ["C", 0.8333, 0.1667, 0.4258], ["Si", 1.0, 0.5, 0.3838], ["Si", 0.1667, 0.8333, 0.3838], ["Si", 0.0, 0.0, 0.3838], ["Si", 0.1667, 0.3333, 0.3838], ["Si", 0.3333, 0.6667, 0.3838], ["Si", 0.3333, 0.1667, 0.3838], ["Si", 0.5, 0.5, 0.3838], ["Si", 0.6667, 0.8333, 0.3838], ["Si", 0.5, 1.0, 0.3838], ["Si", 0.6667, 0.3333, 0.3838], ["Si", 0.8333, 0.6667, 0.3838], ["Si", 0.8333, 0.1667, 0.3838], ["C", 0.1667, 0.6667, 0.3699], ["C", 0.3333, 0.0, 0.3699], ["C", 0.1667, 0.1667, 0.3699], ["C", 0.3333, 0.5, 0.3699], ["C", 0.5, 0.8333, 0.3699], ["C", 0.5, 0.3333, 0.3699], ["C", 0.6667, 0.6667, 0.3699], ["C", 0.8333, 0.0, 0.3699], ["C", 0.6667, 0.1667, 0.3699], ["C", 0.8333, 0.5, 0.3699], ["C", 0.0, 0.8333, 0.3699], ["C", 0.0, 0.3333, 0.3699], ["H", 0.1667, 0.6667, 0.3462], ["H", 0.3333, 0.0, 0.3462], ["H", 0.1667, 0.1667, 0.3462], ["H", 0.3333, 0.5, 0.3462], ["H", 0.5, 0.8333, 0.3462], ["H", 0.5, 0.3333, 0.3462], ["H", 0.6667, 0.6667, 0.3462], ["H", 0.8333, 0.0, 0.3462], ["H", 0.6667, 0.1667, 0.3462], ["H", 0.8333, 0.5, 0.3462], ["H", 0.0, 0.8333, 0.3462], ["H", 0.0, 0.3333, 0.3462], ["Si", 0.0048, 0.4993, 0.0014], ["Si", 0.1662, 0.8303, 0.0001], ["Si", 0.9984, 0.993, 0.9988], ["Si", 0.1687, 0.3288, 0.9978], ["Si", 0.3351, 0.6634, 0.9999], ["Si", 0.3349, 0.1653, 0.9996], ["Si", 0.5017, 0.4974, 0.001], ["Si", 0.669, 0.8284, 0.9987], ["Si", 0.4998, 0.9974, 0.9982], ["Si", 0.6671, 0.3329, 0.0022], ["Si", 0.8358, 0.6608, 0.002], ["Si", 0.8332, 0.1664, 0.9996], ["C", 0.1695, 0.666, 0.0141], ["C", 0.3334, 0.9976, 0.013], ["C", 0.166, 0.162, 0.0128], ["C", 0.334, 0.4961, 0.0137], ["C", 0.5034, 0.8319, 0.0128], ["C", 0.4999, 0.3311, 0.0147], ["C", 0.6693, 0.6641, 0.014], ["C", 0.8334, 0.9978, 0.0129], ["C", 0.6661, 0.1647, 0.0135], ["C", 0.8369, 0.4969, 0.0153], ["C", 0.0007, 0.8297, 0.0142], ["C", 0.0028, 0.3316, 0.013], ["Si", 0.1674, 0.6668, 0.0559], ["Si", 0.3332, 0.9995, 0.0552], ["Si", 0.1663, 0.1657, 0.055], ["Si", 0.3331, 0.4989, 0.0555], ["Si", 0.5011, 0.8334, 0.0551], ["Si", 0.4993, 0.3327, 0.0561], ["Si", 0.6669, 0.6666, 0.0559], ["Si", 0.833, 0.9994, 0.0552], ["Si", 0.6662, 0.1658, 0.0555], ["Si", 0.8342, 0.4995, 0.0566], ["Si", 0.0004, 0.8332, 0.0559], ["Si", 0.0008, 0.3329, 0.0553], ["C", 0.1667, 0.5, 0.0696], ["C", 0.3333, 0.8333, 0.0696], ["C", 0.1667, 1.0, 0.0696], ["C", 0.3333, 0.3333, 0.0696], ["C", 0.5, 0.6667, 0.0696], ["C", 0.5, 0.1667, 0.0696], ["C", 0.6667, 0.5, 0.0696], ["C", 0.8333, 0.8333, 0.0696], ["C", 0.6667, 1.0, 0.0696], ["C", 0.8333, 0.3333, 0.0696], ["C", 0.0, 0.6667, 0.0696], ["C", 0.0, 0.1667, 0.0696], ["Si", 0.1667, 0.5, 0.1115], ["Si", 0.3333, 0.8333, 0.1115], ["Si", 0.1667, 1.0, 0.1115], ["Si", 0.3333, 0.3333, 0.1115], ["Si", 0.5, 0.6667, 0.1115], ["Si", 0.5, 0.1667, 0.1115], ["Si", 0.6667, 0.5, 0.1115], ["Si", 0.8333, 0.8333, 0.1115], ["Si", 0.6667, 1.0, 0.1115], ["Si", 0.8333, 0.3333, 0.1115], ["Si", 0.0, 0.6667, 0.1115], ["Si", 0.0, 0.1667, 0.1115], ["C", 0.1667, 0.6667, 0.1255], ["C", 0.3333, 0.0, 0.1255], ["C", 0.1667, 0.1667, 0.1255], ["C", 0.3333, 0.5, 0.1255], ["C", 0.5, 0.8333, 0.1255], ["C", 0.5, 0.3333, 0.1255], ["C", 0.6667, 0.6667, 0.1255], ["C", 0.8333, 0.0, 0.1255], ["C", 0.6667, 0.1667, 0.1255], ["C", 0.8333, 0.5, 0.1255], ["C", 0.0, 0.8333, 0.1255], ["C", 0.0, 0.3333, 0.1255], ["Si", 0.1667, 0.6667, 0.1673], ["Si", 0.3333, 0.0, 0.1673], ["Si", 0.1667, 0.1667, 0.1673], ["Si", 0.3333, 0.5, 0.1673], ["Si", 0.5, 0.8333, 0.1673], ["Si", 0.5, 0.3333, 0.1673], ["Si", 0.6667, 0.6667, 0.1673], ["Si", 0.8333, 0.0, 0.1673], ["Si", 0.6667, 0.1667, 0.1673], ["Si", 0.8333, 0.5, 0.1673], ["Si", 0.0, 0.8333, 0.1673], ["Si", 0.0, 0.3333, 0.1673], ["C", 1.0, 0.5, 0.1811], ["C", 0.1667, 0.8333, 0.1811], ["C", 0.0, 0.0, 0.1811], ["C", 0.1667, 0.3333, 0.1811], ["C", 0.3333, 0.6667, 0.1811], ["C", 0.3333, 0.1667, 0.1811], ["C", 0.5, 0.5, 0.1811], ["C", 0.6667, 0.8333, 0.1811], ["C", 0.5, 1.0, 0.1811], ["C", 0.6667, 0.3333, 0.1811], ["C", 0.8333, 0.6667, 0.1811], ["C", 0.8333, 0.1667, 0.1811], ["Si", 1.0, 0.5, 0.223], ["Si", 0.1667, 0.8333, 0.223], ["Si", 0.0, 0.0, 0.223], ["Si", 0.1667, 0.3333, 0.223], ["Si", 0.3333, 0.6667, 0.223], ["Si", 0.3333, 0.1667, 0.223], ["Si", 0.5, 0.5, 0.223], ["Si", 0.6667, 0.8333, 0.223], ["Si", 0.5, 1.0, 0.223], ["Si", 0.6667, 0.3333, 0.223], ["Si", 0.8333, 0.6667, 0.223], ["Si", 0.8333, 0.1667, 0.223], ["C", 0.1667, 0.6667, 0.237], ["C", 0.3333, 0.0, 0.237], ["C", 0.1667, 0.1667, 0.237], ["C", 0.3333, 0.5, 0.237], ["C", 0.5, 0.8333, 0.237], ["C", 0.5, 0.3333, 0.237], ["C", 0.6667, 0.6667, 0.237], ["C", 0.8333, 0.0, 0.237], ["C", 0.6667, 0.1667, 0.237], ["C", 0.8333, 0.5, 0.237], ["C", 0.0, 0.8333, 0.237], ["C", 0.0, 0.3333, 0.237], ["H", 0.1667, 0.6667, 0.2607], ["H", 0.3333, 0.0, 0.2607], ["H", 0.1667, 0.1667, 0.2607], ["H", 0.3333, 0.5, 0.2607], ["H", 0.5, 0.8333, 0.2607], ["H", 0.5, 0.3333, 0.2607], ["H", 0.6667, 0.6667, 0.2607], ["H", 0.8333, 0.0, 0.2607], ["H", 0.6667, 0.1667, 0.2607], ["H", 0.8333, 0.5, 0.2607], ["H", 0.0, 0.8333, 0.2607], ["H", 0.0, 0.3333, 0.2607], ["Al", 0.2046, 0.3066, 0.9251], ["Al", 0.9284, 0.2809, 0.7699], ["N", 0.7998, 0.2495, 0.8763], ["O", 0.6424, 0.387, 0.7477], ["O", 0.2696, 0.9542, 0.914], ["N", 0.9048, 0.3781, 0.7017], ["O", 0.1614, 0.6711, 0.8024], ["O", 0.775, 0.6, 0.7983], ["O", 0.196, 0.6642, 0.9039], ["O", 0.8224, 0.9002, 0.8046], ["Al", 0.3376, 0.3716, 0.8271], ["Ga", 0.4641, 0.0625, 0.9283], ["O", 0.8796, 0.646, 0.8543], ["Ga", 0.1859, 0.6763, 0.9451], ["Ga", 0.7999, 0.3773, 0.7347], ["O", 0.055, 0.909, 0.8067], ["Ga", 0.3078, 0.8459, 0.8844], ["N", 0.3299, 0.6566, 0.9623], ["N", 0.4949, 0.5065, 0.6474], ["O", 0.4563, 0.6408, 0.9038], ["O", 0.6116, 0.8889, 0.7469], ["Al", 0.9932, 0.8444, 0.6632], ["O", 0.8749, 0.4769, 0.9109], ["O", 0.6916, 0.6275, 0.9109], ["O", 0.09, 0.3207, 0.7507], ["O", 0.3548, 0.616, 0.7558], ["O", 0.0413, 0.1691, 0.6898], ["Ga", 0.8375, 0.3527, 0.6629], ["O", 0.3211, 0.1741, 0.6441], ["O", 0.6158, 0.4324, 0.866], ["N", 0.3925, 0.2869, 0.6972], ["Al", 0.5964, 0.4902, 0.7745], ["O", 0.7673, 0.1925, 0.7495], ["O", 0.4904, 0.0752, 0.7314], ["Ga", 0.9949, 0.0543, 0.8213], ["O", 0.0112, 0.1683, 0.8553], ["O", 0.673, 0.3591, 0.9661], ["Al", 0.822, 0.7325, 0.8814], ["O", 0.1812, 0.3503, 0.642], ["N", 0.6624, 0.849, 0.6464], ["O", 0.5082, 0.9641, 0.8967], ["O", 0.1311, 0.8315, 0.6435], ["Ga", 0.8331, 0.0132, 0.9468], ["O", 0.5159, 0.4433, 0.8125], ["O", 0.1126, 0.9513, 0.6946], ["O", 0.6464, 0.6767, 0.7659], ["O", 0.3516, 0.6744, 0.6428], ["Ga", 0.3424, 0.837, 0.8173], ["N", 0.6781, 0.8136, 0.9588], ["O", 0.6484, 0.6774, 0.8563], ["Al", 0.64, 0.0439, 0.7275], ["O", 0.3903, 0.3803, 0.9163], ["O", 0.4893, 0.9888, 0.6427], ["O", 0.1686, 0.3202, 0.9621], ["Al", 0.1907, 0.558, 0.8271], ["O", 0.3584, 0.9758, 0.7905], ["Ga", 0.117, 0.9611, 0.9335], ["Ga", 0.7315, 0.8415, 0.7198], ["N", 0.2347, 0.0519, 0.7496], ["Ga", 0.9086, 0.2603, 0.8422], ["Al", 0.6904, 0.5524, 0.8339], ["Al", 0.0534, 0.9207, 0.7327], ["O", 0.5096, 0.4993, 0.9642], ["O", 0.35, 0.1795, 0.9632], ["Al", 0.5256, 0.7427, 0.7702], ["O", 0.9951, 0.4924, 0.6426], ["O", 0.1324, 0.4011, 0.9037], ["O", 0.4412, 0.8286, 0.6972], ["Al", 0.2639, 0.4286, 0.7668], ["Ga", 0.0611, 0.3392, 0.7063], ["N", 0.5535, 0.2505, 0.917], ["Ga", 0.6682, 0.6849, 0.6638], ["Ga", 0.2323, 0.0538, 0.7913], ["O", 0.0472, 0.4585, 0.8521], ["N", 0.2634, 0.4948, 0.6989], ["O", 0.8909, 0.9107, 0.7458], ["Ga", 0.0421, 0.8139, 0.8417], ["O", 0.1215, 0.1259, 0.9116], ["N", 0.3377, 0.697, 0.8526], ["Al", 0.3343, 0.948, 0.7499], ["Al", 0.3168, 0.5045, 0.6587], ["O", 0.7368, 0.0091, 0.6999], ["O", 0.153, 0.8178, 0.9632], ["Ga", 0.4244, 0.4694, 0.7151], ["Al", 0.0708, 0.6532, 0.7671], ["Al", 0.4872, 0.3346, 0.9431], ["O", 0.3547, 0.4518, 0.8623], ["N", 0.6662, 0.3364, 0.6468], ["Al", 0.8055, 0.754, 0.941], ["O", 0.9435, 0.8193, 0.9129], ["N", 0.8829, 0.1786, 0.8049], ["Al", 0.5165, 0.5119, 0.8881], ["O", 0.9855, 0.7517, 0.7563], ["O", 0.8362, 0.6406, 0.9646], ["Ga", 0.8499, 0.0267, 0.6667], ["O", 0.8301, 0.1652, 0.9632], ["O", 0.2431, 0.4487, 0.8064], ["N", 0.5174, 0.8278, 0.8052], ["O", 0.8413, 0.8305, 0.6867], ["Al", 0.4937, 0.8487, 0.6606], ["O", 0.0028, 0.5136, 0.964], ["O", 0.8191, 0.0175, 0.9052], ["O", 0.6778, 0.9624, 0.8509], ["Ga", 0.6852, 0.3353, 0.8883], ["Al", 0.6911, 0.049, 0.8844], ["Ga", 0.5008, 0.3299, 0.6614], ["Al", 0.9801, 0.4177, 0.8911], ["Ga", 0.7114, 0.9903, 0.8077], ["O", 0.9933, 0.9968, 0.6428], ["Al", 0.9832, 0.0545, 0.8857], ["O", 0.8404, 0.1759, 0.644], ["O", 0.8346, 0.6867, 0.6435], ["Ga", 0.2015, 0.1472, 0.6798], ["Ga", 0.4206, 0.2298, 0.7359], ["Ga", 0.3132, 0.6748, 0.7178], ["Ga", 0.5397, 0.7633, 0.8448], ["Al", 0.8362, 0.4834, 0.9482], ["O", 0.2367, 0.8818, 0.849], ["O", 0.9517, 0.4632, 0.7654], ["N", 0.9746, 0.9624, 0.9609], ["O", 0.9536, 0.91, 0.8619], ["Al", 0.8437, 0.7774, 0.7781], ["O", 0.2183, 0.1856, 0.8157], ["O", 0.5887, 0.647, 0.7041], ["N", 0.4066, 0.3914, 0.7551], ["Al", 0.2868, 0.5619, 0.8853], ["O", 0.4974, 0.9944, 0.9625], ["O", 0.2251, 0.7585, 0.7419], ["Ga", 0.4899, 0.6661, 0.944]]}, "definitions": "The barrier for holes is the channel's valence edge less the insulator's, and that for electrons is the insulator's conduction edge less the channel's. By our own rule, the glass's valence edge passes over one filled level for every 20 anions, which in oxides usually puts it 0.2 to 0.7 eV under the highest, and with nitrogen can put it further. Its conduction edge passes over up to as many empty levels that are spread over fewer than ten atoms.", "run_times": ["r²SCAN and HSE06 on the channel's crystal (8 atoms): 8 s on 16 vCPUs (Intel Xeon).", "melt, quench and vibrations of the glass with PET-MAD, 6 runs (128 atoms): 2,276 to 3,330 s each on 4 vCPUs (AMD EPYC).", "r²SCAN relaxation of the glass in the DFT code, 6 runs (128 atoms): 139 to 602 s each on 16 vCPUs (AMD EPYC, Intel Xeon).", "levels of the glass in the DFT code, once with HSE06 and twice with dielectric-dependent PBE0, 6 runs (128 atoms): 248 to 465 s each on 16 vCPUs (AMD EPYC, Intel Xeon).", "melt and quench of the insulator on the channel with PET-MAD, 10 runs (297 atoms): 1,464 to 3,398 s each on 16 vCPUs (AMD EPYC).", "r²SCAN relaxation of the stack in the DFT code, 10 runs (393 atoms): 139 to 322 s each on 16 vCPUs (AMD EPYC, Intel Xeon)."]}